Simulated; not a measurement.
{"material": "amorphous Ge₃₆Se₄₂S₂₂", "family": "selector and phase-change alloys", "design": {"base": "Se", "second": "S", "second_percent": 22, "third": "Ge", "third_percent": 36, "fourth": null, "fourth_percent": 0}, "nominal_atomic_percent": {"Ge": 36.0, "S": 22.0, "Se": 42.0}, "method": "One cell of this glass, which learned potentials quenched from the melt and DFT then relaxed. One cell's values scatter about the glass's. The melts were cooled under a load, which was chosen to bring six trial glasses near their measured densities. So fast a quench leaves more disorder than a real glass has, and the composition may really crystallise or unmix. VASP then calculated the cells in r²SCAN+rVV10 at one k-point, without spin. A cell counts as relaxed if no force is over 0.15 eV/Å. A learned potential proposes how the ions follow a strain or a field, and directions in which it slides are pinned. That can leave one cell's modulus a fifth too high. The moduli are Voigt's averages, an upper bound. Neighbours are counted within 0.4 Å of the sum of their covalent radii but not across four-membered rings, and their means are over the atoms. The mean bond length averages each kind of bond's median. The formation energy is from the elements' crystals and molecules, whose runs had their own cutoff and k-meshes, with no correction. The electrons' responses are plain r²SCAN's. The spectrum is of independent electrons on a finer mesh, with the empty bands raised by HSE06's shift. Tauc's line is fitted where α is 100,000 to 400,000 per cm. The index is at 1550 nm, from that spectrum alone. The index leaves out the defects' absorption, below the Tauc gap or under 0.25 eV in r²SCAN. A nearly gapless cell's index can be a fifth from the others'.", "check_against_measurements": {"summary": "Against measurements on chalcogenide films and glasses, this method's mean error, and its root-mean-square error in a change, were: density 3% low and 4% (32 cases, and 1 with no value); Young's modulus 14% low and 20% (32 cases); index 7% high and 11% (18 cases); dielectric constant κ 4% high and 24% (8 cases, and 2 with no value); Tauc gap 22% low and 29% (27 cases). Over amorphous materials of all sorts, they were 1% high and 2% for 50 bond lengths, and 1% high and 13% for 53 coordination numbers. Between like materials the Tauc gap did no better than predicting no change. There were too few cases to judge dielectric constant κ. No formation energy or thermal conductivity was compared.", "properties": {"density": {"bar": "met", "least_change_taken_as_resolved": "10%"}, "Young's modulus": {"bar": "missed, with an error in a change of 20%, against a bar of 13% and 44% for predicting no change", "least_change_taken_as_resolved": "22%"}, "refractive index": {"bar": "missed, with an error in a change of 11%, against a bar of 3.5% and 22% for predicting no change", "least_change_taken_as_resolved": "13%"}, "mean bond length": {"bar": "missed, with an error in a change of 2.7% among films, against a bar of 2% and 22% for predicting no change", "least_change_taken_as_resolved": "4%"}, "mean coordination number": {"bar": "missed, with an error in a change of 13% (15% among films), against a bar of 10% and 69% for predicting no change", "least_change_taken_as_resolved": "17%"}}, "failed": {"Tauc gap, between like materials": "an error in a change of 29%, against a bar of 9% and 24% for predicting no change"}}, "atoms_in_the_cell": {"Ge": 36, "S": 22, "Se": 42}, "density_g_per_cm3": 3.705, "youngs_modulus_gpa": 13.812, "mean_coordination": 2.68, "mean_bond_length_angstrom": 2.335, "formation_energy_ev_per_atom": -0.223, "static_dielectric_constant": 8.012, "refractive_index": 2.378, "tauc_gap_ev": 1.704, "bulk_modulus_gpa": 11.24, "shear_modulus_gpa": 5.332, "electronic_dielectric_constant": 5.454, "hse06_gap_between_levels_at_gamma_ev": 1.669, "failures": [], "structure_from_the_learned_potential": {"cubic_cell_side_angstrom": 14.263, "positions_angstrom": {"Ge": [[9.643, 2.734, 7.504], [9.951, 7.947, 6.743], [12.638, 0.345, 12.189], [12.228, 14.027, 6.217], [9.759, 12.852, 4.153], [2.264, 9.132, 3.609], [4.143, 5.903, 9.29], [2.599, 11.303, 6.655], [5.113, 10.467, 1.179], [0.503, 14.108, 14.146], [11.191, 14.232, 9.598], [2.538, 11.496, 13.253], [13.437, 8.749, 6.376], [13.939, 5.233, 0.63], [7.96, 8.806, 0.903], [0.31, 9.53, 11.322], [3.939, 13.924, 0.981], [10.846, 4.077, 1.688], [6.546, 3.103, 5.902], [2.541, 7.736, 6.498], [4.922, 14.106, 6.288], [8.715, 12.682, 0.489], [13.448, 8.148, 0.34], [5.205, 3.016, 0.244], [8.898, 5.495, 4.469], [13.041, 7.42, 9.766], [10.893, 10.485, 2.015], [10.856, 9.604, 10.82], [1.461, 0.434, 6.349], [5.787, 8.207, 10.436], [8.928, 2.266, 0.104], [10.917, 5.838, 7.667], [9.907, 11.795, 7.468], [2.314, 3.1, 0.047], [7.729, 10.551, 11.313], [3.758, 2.698, 7.821]], "S": [[11.655, 12.138, 3.306], [0.444, 3.764, 13.37], [7.224, 4.108, 4.004], [9.235, 13.496, 8.798], [5.961, 8.772, 2.234], [11.411, 8.463, 5.196], [3.816, 2.476, 12.826], [12.288, 6.376, 13.916], [3.908, 13.271, 13.104], [13.161, 6.476, 7.723], [0.975, 12.026, 0.493], [12.067, 11.902, 6.957], [9.008, 9.705, 2.78], [5.841, 7.103, 8.482], [11.182, 1.645, 11.12], [1.437, 10.983, 4.822], [4.376, 3.732, 9.704], [4.412, 3.694, 5.943], [4.658, 0.719, 8.314], [10.34, 0.44, 5.255], [10.511, 11.433, 14.26], [1.81, 11.164, 11.161]], "Se": [[13.099, 9.834, 9.429], [9.458, 9.649, 8.52], [12.507, 0.343, 0.278], [3.575, 9.515, 13.922], [13.106, 4.093, 2.517], [1.871, 1.063, 1.454], [7.957, 7.348, 5.621], [2.349, 9.445, 8.124], [5.533, 10.518, 10.227], [1.22, 7.035, 0.869], [4.971, 11.743, 6.403], [7.754, 8.113, 11.728], [3.203, 0.451, 4.772], [12.598, 1.102, 8.092], [4.062, 6.907, 11.444], [12.17, 12.608, 11.009], [1.459, 12.948, 7.937], [10.644, 3.738, 13.586], [5.653, 1.127, 1.597], [1.396, 2.47, 7.593], [9.693, 2.09, 2.336], [10.76, 4.447, 5.65], [3.658, 4.45, 1.421], [12.85, 9.16, 2.356], [10.959, 7.15, 10.769], [7.0, 11.122, 13.975], [8.043, 13.415, 2.619], [0.757, 0.56, 11.916], [2.265, 5.836, 7.879], [10.646, 4.235, 9.293], [0.74, 7.38, 4.919], [0.788, 7.233, 11.019], [8.507, 11.485, 5.627], [4.208, 8.231, 4.989], [6.921, 0.761, 5.414], [4.208, 12.177, 2.57], [7.53, 3.888, 7.834], [13.046, 9.911, 13.067], [9.775, 6.125, 2.353], [13.973, 0.226, 4.741], [8.645, 0.201, 13.171], [7.246, 3.914, 13.844]]}}, "structure_relaxed_by_dft": {"cubic_cell_side_angstrom": 14.382, "positions_angstrom": {"Ge": [[9.6, 2.78, 7.549], [10.088, 7.972, 6.808], [12.786, 0.17, 12.327], [12.372, 14.136, 6.27], [9.869, 12.915, 4.189], [2.874, 9.916, 3.44], [4.12, 6.27, 9.255], [2.682, 11.756, 6.676], [5.391, 9.995, 1.138], [0.489, 14.195, 0.078], [11.352, 14.228, 9.677], [2.564, 11.502, 13.61], [13.552, 8.662, 6.537], [13.96, 5.197, 0.51], [8.409, 8.839, 0.574], [0.327, 9.528, 11.487], [3.614, 13.57, 1.676], [10.856, 4.033, 1.668], [6.557, 3.331, 5.94], [2.56, 8.194, 6.354], [4.918, 0.158, 6.364], [8.729, 12.711, 0.563], [13.403, 8.12, 0.325], [5.055, 2.645, 0.419], [9.017, 5.55, 4.503], [13.16, 7.373, 9.844], [10.913, 10.534, 2.052], [11.027, 9.624, 10.925], [1.461, 0.686, 6.31], [5.895, 8.468, 10.428], [8.841, 2.177, 0.213], [10.987, 5.836, 7.765], [10.106, 11.817, 7.465], [2.175, 3.025, 0.024], [7.895, 10.76, 11.453], [3.66, 3.045, 7.805]], "S": [[11.754, 12.13, 3.378], [0.455, 3.898, 13.297], [7.293, 4.243, 4.01], [9.41, 13.45, 8.864], [6.354, 8.047, 1.42], [11.584, 8.421, 5.272], [3.713, 2.259, 13.01], [12.282, 6.343, 13.944], [3.953, 13.171, 13.679], [13.272, 6.337, 7.843], [0.879, 12.045, 0.644], [12.277, 11.981, 6.977], [8.99, 9.73, 2.702], [5.932, 7.339, 8.482], [11.273, 1.446, 11.262], [1.742, 11.531, 4.716], [4.147, 4.085, 9.728], [4.442, 4.009, 5.944], [4.571, 1.088, 8.36], [10.446, 0.367, 5.326], [10.584, 11.547, 0.053], [1.88, 11.102, 11.457]], "Se": [[13.286, 9.791, 9.525], [9.658, 9.696, 8.556], [12.528, 0.183, 0.269], [3.547, 9.412, 14.142], [13.152, 3.961, 2.36], [1.584, 1.282, 1.582], [8.112, 7.43, 5.633], [2.369, 9.85, 8.053], [5.773, 10.801, 10.242], [1.044, 7.044, 0.929], [5.047, 12.206, 6.637], [7.864, 8.294, 11.728], [3.255, 0.719, 4.773], [12.668, 1.09, 8.171], [4.065, 7.294, 11.395], [12.423, 12.597, 10.998], [1.434, 13.355, 7.934], [10.509, 3.669, 13.716], [5.534, 0.847, 1.806], [1.309, 2.785, 7.421], [9.75, 2.049, 2.412], [10.828, 4.448, 5.718], [3.581, 4.299, 1.432], [12.798, 9.118, 2.339], [11.036, 7.146, 10.766], [7.101, 11.091, 14.074], [8.146, 13.561, 2.687], [0.78, 0.415, 12.182], [2.323, 6.289, 7.747], [10.69, 4.182, 9.36], [0.714, 7.749, 4.907], [0.721, 7.197, 11.202], [8.642, 11.526, 5.667], [4.397, 8.681, 5.039], [6.968, 0.986, 5.544], [5.031, 11.409, 2.93], [7.587, 4.115, 7.863], [13.116, 9.931, 13.193], [9.91, 6.134, 2.376], [14.031, 0.422, 4.76], [8.581, 0.108, 13.383], [7.063, 3.684, 14.115]]}}, "run_times": ["melt and quench on a learned NEP in LAMMPS, and an anneal on PET-MAD-S 1.6, 6 runs (100 atoms): 703 to 1,113 s each on 4 vCPUs (AMD EPYC, Intel Xeon).", "r²SCAN+rVV10 relaxation in VASP, 6 runs (100 atoms): 661 to 2,601 s each on 16 vCPUs (AMD EPYC, Intel Xeon).", "r²SCAN response to a field in VASP, 4 runs (100 atoms): 2,297 to 2,601 s each on 16 vCPUs (AMD EPYC).", "r²SCAN+rVV10 force constants in VASP, 3 runs (100 atoms): 608 to 938 s each on 16 vCPUs (AMD EPYC, Intel Xeon).", "r²SCAN+rVV10 elastic constants in VASP, 6 runs (100 atoms): 1,044 to 1,587 s each on 16 vCPUs (AMD EPYC, Intel Xeon).", "HSE06 levels in VASP, 4 runs (100 atoms): 151 to 277 s each on 16 vCPUs (AMD EPYC, Intel Xeon).", "r²SCAN optical spectrum in VASP, 4 runs (100 atoms): 635 to 812 s each on 16 vCPUs (AMD EPYC).", "r²SCAN+rVV10 force constants in VASP, with no result: 432 s on 16 vCPUs (AMD EPYC)."]}